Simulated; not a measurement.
{"formula": "Mg2Al4Si5O18", "space_group": "Cccm", "property": "point defect", "of": {"defect": "V on Mg's site"}, "method": {"name": "r²SCAN supercell at one k-point, searched from several starting structures in PBEsol, corrected for its size, and set against HSE06's band edges", "program": "VASP 6.6.1, with our DFT code for the band edges and the permittivity, and pydefect 0.10.1 for the correction", "known_error": "Twenty-nine levels of Ti to Cu, nearly all in tetrahedral semiconductors, were 0.2 eV from measured ones on average, but both in gaps of over 3.5 eV were 0.8 too high; formation energies were 0.5 eV off for Schottky and Frenkel pairs, nearly all in halides, and a like calculation of neutral oxygen vacancies was 0.8 eV off."}, "notes": ["Charges from +3 to −1 were calculated, in a supercell of 116 atoms whose images lie 9.7 Å apart. There, at one mean-value k-point, away from Γ, VASP relaxed 27 defect structures with PBEsol, and then, with r²SCAN, the best at each charge that the defect held. A relaxation stops, often at its first step in the second functional, once it is predicted to gain under 4 meV more in the first or 8 meV in the second, and that gain is counted. One that runs out of steps may have up to 50 meV left. The size correction (after Kumagai and Oba) uses a static permittivity of 4.4 to 5.0 by axis.", "Only the nearest neighbours are listed, so longer bonds may be left out.", "The remaining notes are on the crystal's structure and ground state.", "The gap in r²SCAN is typically 20 to 30% too narrow, by our tests."], "caution": "Some of these results are doubtful; see the notes after them.", "values": {"stable_charges": null, "transition_levels": null, "formation_energy_with_fermi_level_at_valence_band_top_eV": null, "formation_energy_with_fermi_level_in_mid_gap_eV": null}, "structure": {"cell": {"a": 9.721, "b": 17.09, "c": 9.37}, "sites": [["Mg", "8h", 0, 0.1624, 0.25], ["Al", "8k", 0.25, 0.25, 0.25], ["Al", "8l", 0.1916, 0.0508, 0], ["Si", "4a", 0, 0, 0.25], ["Si", "8l", 0.0781, 0.3071, 0], ["Si", "8l", 0.2381, 0.6355, 0], ["O", "8l", 0.0797, 0.6648, 0], ["O", "8l", 0.1851, 0.3774, 0], ["O", "8l", 0.2499, 0.5435, 0], ["O", "16m", 0.0836, 0.0625, 0.1511], ["O", "16m", 0.1028, 0.2524, 0.1413], ["O", "16m", 0.189, 0.1737, 0.3584]], "relaxed_in": "r²SCAN", "starting_structure": "a calculated one from the Materials Project"}, "ground_state": {"method": "r²SCAN", "program": "our DFT code", "energy_above_hull_meV_per_atom": 0, "magnetic_order": "none"}, "notes_on_the_results": {"notes": ["The band edges are HSE06's, by our DFT code, 6.7 eV apart. Aligned by the mean electrostatic potential, HSE06's valence-band top lies 0.87 eV below r²SCAN's, and its conduction-band bottom 0.23 eV above r²SCAN's, whose gap is 5.63 eV with the supercell's settings. Unless it is said below, a deep level stays put while those edges move, so its depth changes by that edge's shift.", "The defect's levels aren't settled, since at a charge of +3 and +2 a run didn't finish or didn't settle.", "The study goes on without counting those runs of the defect, so none of the numbers below is settled. That leaves no calculated state at a charge of +3, though one there may be stable. It may lie far lower, so any formation energy below may be far too high, and any charge beyond those that were calculated is a guess. As the Fermi level rises through the gap, the defect's charge goes from +2 to +1, then 0. (+2/+1) lies 0.83 eV above the valence-band top and 5.89 eV below the conduction-band bottom. (+1/0) lies 3.22 eV above the valence-band top and 3.51 eV below the conduction-band bottom.", "At a charge of +2, with one unpaired electron and 91% of the atoms' spin on one V, it has 6 O at 1.96 to 1.99 Å, where Mg had 6 O at 2.10 Å. At a charge of +1, with two unpaired electrons and 96% of the atoms' spin on one V, it has 6 O at 1.99 to 2.08 Å, where Mg had 6 O at 2.10 Å. At a charge of 0, with three unpaired electrons and 99% of the atoms' spin on one V, it has 6 O at 2.15 Å, where Mg had 6 O at 2.10 Å.", "Formation energy, not settled: 0.39 eV with the Fermi level in mid-gap (−3.66 eV at the valence-band top and 0.39 eV at the conduction-band bottom), under the conditions of growth that favour the defect most, with chemical potentials, counted from the elements at 0 K, of −0.56 eV for V and −2.12 eV for Mg, in equilibrium with solid SiO₂ from the Materials Project, solid Al₂SiO₅ from the Materials Project, solid V₅Si₃ from the Materials Project and solid AlV₂O₄ from the Materials Project. Where the energy is below zero, the defect would form until it had moved the Fermi level.", "At a charge of +1 the defect can capture an electron from the conduction-band bottom, which frees 3.51 eV. Its luminescence isn't settled, since its levels aren't, so these numbers are only for information. The atoms then move, by 2.2 amu^½ Å in mass-weighted distance, and give 1.22 eV to phonons, so the emission peaks at 2.29 eV. Of that relaxation, 0.27 eV is the correction for the cell's size, mostly for the ions' polarisation beyond it. The motion and its forces are only those within the cell. By the forces that set off that motion, the phonons' mean energy is 89 meV, and so the Huang–Rhys factor is 14. That makes the band 0.78 eV wide at half its height in the cold, and 0.80 eV at 300 K. The two states' parabolas cross 1.1 eV up, which is the classical barrier to capture without light. Any error in HSE06's gap passes into these energies.", "At a charge of +3, +2 and −1 at least one starting structure didn't settle, or rearranged the whole cell, and is left out. Where V has a partly filled d or f shell, its levels are less sure, since r²SCAN misplaces such a shell.", "The remaining notes are on the crystal's structure and ground state.", "Learned potentials relaxed some other structures of this formula and put them higher, and DFT didn't calculate them, so one may still be lower."]}, "run_times": {"this_property": ["Our DFT code, r²SCAN single point (58 atoms, 16 k-points): 33 s on 4 vCPUs (AMD EPYC).", "Our DFT code, HSE06 single point with band energies (58 atoms, 8 k-points, bands at 1 k-point): 2.2 min on 32 vCPUs (AMD EPYC).", "Our DFT code, r²SCAN single point with band energies (58 atoms, 3×3×3 k-mesh, bands at 4 k-points): 15 s on 16 vCPUs (AMD EPYC).", "Our DFT code, r²SCAN DFPT Γ-point phonons, permittivity and Born charges with their ground state (58 atoms, 16 k-points, further k-points of its own for the field's response): 4.8 min on 16 vCPUs (AMD EPYC).", "pydefect, finite-size charge corrections, 21 runs: 2 to 4 s each on 4 vCPUs (AMD EPYC), summing to 53 s.", "Its runs, timed or not, include those on the perfect crystal, and any on an element, but not those behind its hull of competing phases."]}}